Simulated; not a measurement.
{"series": "Exchange of hydroxide, oxide or water for L, with a charge of 0, to give Sb(V) with 1 × L, at a net charge of −1", "what_changes": "the ligand L", "about": "These values are gathered from the members' own records, and the series may have further members that aren't given here. A pair of members is compared in the methods that have both. The methods disagree on it if two put it in opposite orders, each by more than any stated margin, and it's otherwise too close to tell if one is within that margin. Signs are counted likewise. A percentage is null where the mean size is within the margin. Agreement between methods doesn't show that they're right.", "quantities": [{"quantity": "log₁₀ K of exchange, with 12 outer waters", "methods_and_checks": ["Single points in def2-TZVPD and SMD water, with any CCSD(T) in a local approximation (DLPNO) and near its basis limit, on B3LYP-D4's structures and vibrations of the lowest forms that a learned potential proposed, at 25 °C. Any CCSD(T) has ωB97M-V's outer waters. All methods share their arrangements, which scatter by about 6 kJ/mol a solute, so small differences between members may be chance. We found too few measured constants of this sort to check it. As a rough guide, this is the check of our binding constants. Against 553 binding constants that were measured, or follow from measured constants, ωB97M-V's values with 12 outer waters were 2.5 powers of ten off on average (50% of their mean size), with a mean error of +1.8."], "members": [{"member": "L-tartrate, as C₄H₆O₆", "note": "[Sb(OH)₆]⁻ + C₄H₆O₆ ⇌ [Sb(C₄H₄O₆)(OH)₄]⁻ + 2 H₂O.", "ωB97M-V": 8.0, "PBE0-D3(BJ)": 8.8, "r²SCAN-D4": 7.5, "CCSD(T)": 8.7}, {"member": "acetate, as C₂H₄O₂", "note": "[Sb(OH)₆]⁻ + C₂H₄O₂ ⇌ [Sb(C₂H₃O₂)(OH)₅]⁻ + H₂O.", "ωB97M-V": 2.2, "PBE0-D3(BJ)": 1.8, "r²SCAN-D4": 1.4, "CCSD(T)": 2.5}, {"member": "catecholate, as C₆H₆O₂", "note": "[Sb(OH)₆]⁻ + C₆H₆O₂ ⇌ [Sb(C₆H₄O₂)(OH)₄]⁻ + 2 H₂O.", "ωB97M-V": 4.6, "PBE0-D3(BJ)": 6.2, "r²SCAN-D4": 4.5, "CCSD(T)": 5.8}, {"member": "citrate, as C₆H₈O₇", "note": "[Sb(OH)₆]⁻ + C₆H₈O₇ ⇌ [Sb(C₆H₅O₇)(OH)₃]⁻ + 3 H₂O.", "ωB97M-V": 6.8, "PBE0-D3(BJ)": 9.2, "r²SCAN-D4": 5.7}, {"member": "fluoride, as HF", "note": "[Sb(OH)₆]⁻ + HF ⇌ [SbF(OH)₅]⁻ + H₂O.", "ωB97M-V": 4.1, "PBE0-D3(BJ)": 3.4, "r²SCAN-D4": 2.5, "CCSD(T)": 3.7}, {"member": "glycinate, as C₂H₅NO₂", "note": "[Sb(OH)₆]⁻ + C₂H₅NO₂ ⇌ [Sb(C₂H₄NO₂)(OH)₅]⁻ + H₂O.", "ωB97M-V": -2.9, "PBE0-D3(BJ)": -2.7, "r²SCAN-D4": -4.0, "CCSD(T)": -2.7}, {"member": "malonate, as C₃H₄O₄", "note": "[Sb(OH)₆]⁻ + C₃H₄O₄ ⇌ [Sb(C₃H₂O₄)(OH)₄]⁻ + 2 H₂O.", "ωB97M-V": 5.4, "PBE0-D3(BJ)": 5.4, "r²SCAN-D4": 4.2, "CCSD(T)": 5.7}, {"member": "oxalate, as C₂H₂O₄", "note": "[Sb(OH)₆]⁻ + C₂H₂O₄ ⇌ [Sb(C₂O₄)(OH)₄]⁻ + 2 H₂O.", "ωB97M-V": 7.5, "PBE0-D3(BJ)": 8.0, "r²SCAN-D4": 6.0, "CCSD(T)": 8.1}, {"member": "peroxide, as H₂O₂", "note": "[Sb(OH)₆]⁻ + H₂O₂ ⇌ [Sb(HO₂)(OH)₅]⁻ + H₂O.", "ωB97M-V": 1.9, "PBE0-D3(BJ)": 2.4, "r²SCAN-D4": 1.8, "CCSD(T)": 1.9}, {"member": "phosphate, as H₃PO₄", "note": "[Sb(OH)₆]⁻ + H₃PO₄ ⇌ [Sb(H₂PO₄)(OH)₅]⁻ + H₂O.", "ωB97M-V": 1.7, "PBE0-D3(BJ)": 0.8, "r²SCAN-D4": -0.9, "CCSD(T)": 2.0}, {"member": "silicate, as H₄SiO₄", "note": "[Sb(OH)₆]⁻ + H₄SiO₄ ⇌ [Sb(H₃SiO₄)(OH)₅]⁻ + H₂O.", "ωB97M-V": 2.2, "PBE0-D3(BJ)": 2.3, "r²SCAN-D4": 1.2, "CCSD(T)": 2.2}], "agreement": {"margin": 0.5, "all methods": {"on_each_member's_sign": {"agree": 10, "disagree": 1}, "on_each_pair's_order": {"agree": 44, "disagree": 3, "too_close_to_tell": 8}}, "PBE0-D3(BJ) against ωB97M-V": {"on_each_member's_sign": {"agree": 11, "disagree": 0}, "on_each_pair's_order": {"agree": 44, "disagree": 2, "too_close_to_tell": 9}, "mean_difference": 0.373, "mean_absolute_difference_as_percent_of_the_mean_size": 17.1, "mean_absolute_difference_in_changes_between_members_as_percent_of_their_mean_size": 30.3}, "r²SCAN-D4 against ωB97M-V": {"on_each_member's_sign": {"agree": 10, "disagree": 1}, "on_each_pair's_order": {"agree": 45, "disagree": 0, "too_close_to_tell": 10}, "mean_difference": -1.05, "mean_absolute_difference_as_percent_of_the_mean_size": 24.5, "mean_absolute_difference_in_changes_between_members_as_percent_of_their_mean_size": 22.1}, "CCSD(T) against ωB97M-V": {"on_each_member's_sign": {"agree": 10, "disagree": 0}, "on_each_pair's_order": {"agree": 36, "disagree": 0, "too_close_to_tell": 9}, "mean_difference": 0.32, "mean_absolute_difference_as_percent_of_the_mean_size": 9.9, "mean_absolute_difference_in_changes_between_members_as_percent_of_their_mean_size": 13.7}}}, {"quantity": "log₁₀ K of exchange, with no outer waters", "methods_and_checks": ["Single points in def2-TZVPD and SMD water, with any CCSD(T) in a local approximation (DLPNO) and near its basis limit, on B3LYP-D4's structures and vibrations of the lowest forms that a learned potential proposed, at 25 °C. Each species' form was chosen by ωB97M-V, allowing for outer waters, and so needn't be its lowest without them, or in another method. We found too few measured constants of this sort to check it. As a rough guide, this is the check of our binding constants. Against 553 binding constants that were measured, or follow from measured constants, ωB97M-V's values with no outer waters were 9.3 powers of ten off on average (185% of their mean size), with a mean error of +9.3."], "members": [{"member": "L-tartrate, as C₄H₆O₆", "note": "[Sb(OH)₆]⁻ + C₄H₆O₆ ⇌ [Sb(C₄H₄O₆)(OH)₄]⁻ + 2 H₂O.", "ωB97M-V": 9.4, "PBE0-D3(BJ)": 10.0, "r²SCAN-D4": 9.5, "LC-ωPBE-D3(BJ)": 10.2, "CCSD(T)": 10.0}, {"member": "acetate, as C₂H₄O₂", "note": "[Sb(OH)₆]⁻ + C₂H₄O₂ ⇌ [Sb(C₂H₃O₂)(OH)₅]⁻ + H₂O.", "ωB97M-V": 0.6, "PBE0-D3(BJ)": 1.0, "r²SCAN-D4": 1.0, "LC-ωPBE-D3(BJ)": 0.6, "CCSD(T)": 0.8}, {"member": "catecholate, as C₆H₆O₂", "note": "[Sb(OH)₆]⁻ + C₆H₆O₂ ⇌ [Sb(C₆H₄O₂)(OH)₄]⁻ + 2 H₂O.", "ωB97M-V": 6.8, "PBE0-D3(BJ)": 7.2, "r²SCAN-D4": 7.1, "LC-ωPBE-D3(BJ)": 7.3, "CCSD(T)": 8.1}, {"member": "citrate, as C₆H₈O₇", "note": "[Sb(OH)₆]⁻ + C₆H₈O₇ ⇌ [Sb(C₆H₅O₇)(OH)₃]⁻ + 3 H₂O.", "ωB97M-V": 10.9, "PBE0-D3(BJ)": 12.8, "r²SCAN-D4": 11.3, "LC-ωPBE-D3(BJ)": 12.9}, {"member": "fluoride, as HF", "note": "[Sb(OH)₆]⁻ + HF ⇌ [SbF(OH)₅]⁻ + H₂O.", "ωB97M-V": 8.5, "PBE0-D3(BJ)": 8.3, "r²SCAN-D4": 8.8, "LC-ωPBE-D3(BJ)": 8.7, "CCSD(T)": 8.2}, {"member": "glycinate, as C₂H₅NO₂", "note": "[Sb(OH)₆]⁻ + C₂H₅NO₂ ⇌ [Sb(C₂H₄NO₂)(OH)₅]⁻ + H₂O.", "ωB97M-V": -1.6, "PBE0-D3(BJ)": -1.1, "r²SCAN-D4": -1.9, "LC-ωPBE-D3(BJ)": -1.4, "CCSD(T)": -1.5}, {"member": "malonate, as C₃H₄O₄", "note": "[Sb(OH)₆]⁻ + C₃H₄O₄ ⇌ [Sb(C₃H₂O₄)(OH)₄]⁻ + 2 H₂O.", "ωB97M-V": 5.8, "PBE0-D3(BJ)": 6.7, "r²SCAN-D4": 6.3, "LC-ωPBE-D3(BJ)": 6.7, "CCSD(T)": 6.1}, {"member": "oxalate, as C₂H₂O₄", "note": "[Sb(OH)₆]⁻ + C₂H₂O₄ ⇌ [Sb(C₂O₄)(OH)₄]⁻ + 2 H₂O.", "ωB97M-V": 11.6, "PBE0-D3(BJ)": 11.9, "r²SCAN-D4": 11.3, "LC-ωPBE-D3(BJ)": 12.3, "CCSD(T)": 12.1}, {"member": "peroxide, as H₂O₂", "note": "[Sb(OH)₆]⁻ + H₂O₂ ⇌ [Sb(HO₂)(OH)₅]⁻ + H₂O.", "ωB97M-V": -0.3, "PBE0-D3(BJ)": -0.2, "r²SCAN-D4": 0.5, "LC-ωPBE-D3(BJ)": -0.7, "CCSD(T)": -0.2}, {"member": "phosphate, as H₃PO₄", "note": "[Sb(OH)₆]⁻ + H₃PO₄ ⇌ [Sb(H₂PO₄)(OH)₅]⁻ + H₂O.", "ωB97M-V": 7.7, "PBE0-D3(BJ)": 8.7, "r²SCAN-D4": 8.1, "LC-ωPBE-D3(BJ)": 8.5, "CCSD(T)": 8.0}, {"member": "silicate, as H₄SiO₄", "note": "[Sb(OH)₆]⁻ + H₄SiO₄ ⇌ [Sb(H₃SiO₄)(OH)₅]⁻ + H₂O.", "ωB97M-V": 2.6, "PBE0-D3(BJ)": 2.8, "r²SCAN-D4": 2.6, "LC-ωPBE-D3(BJ)": 2.9, "CCSD(T)": 2.6}], "agreement": {"margin": 0.5, "all methods": {"on_each_member's_sign": {"agree": 10, "disagree": 0, "too_close_to_tell": 1}, "on_each_pair's_order": {"agree": 49, "disagree": 1, "too_close_to_tell": 5}}, "PBE0-D3(BJ) against ωB97M-V": {"on_each_member's_sign": {"agree": 10, "disagree": 0, "too_close_to_tell": 1}, "on_each_pair's_order": {"agree": 52, "disagree": 1, "too_close_to_tell": 2}, "mean_difference": 0.555, "mean_absolute_difference_as_percent_of_the_mean_size": 9.9, "mean_absolute_difference_in_changes_between_members_as_percent_of_their_mean_size": 11.2}, "r²SCAN-D4 against ωB97M-V": {"on_each_member's_sign": {"agree": 10, "disagree": 0, "too_close_to_tell": 1}, "on_each_pair's_order": {"agree": 53, "disagree": 0, "too_close_to_tell": 2}, "mean_difference": 0.236, "mean_absolute_difference_as_percent_of_the_mean_size": 5.8, "mean_absolute_difference_in_changes_between_members_as_percent_of_their_mean_size": 7.0}, "LC-ωPBE-D3(BJ) against ωB97M-V": {"on_each_member's_sign": {"agree": 10, "disagree": 0, "too_close_to_tell": 1}, "on_each_pair's_order": {"agree": 53, "disagree": 1, "too_close_to_tell": 1}, "mean_difference": 0.545, "mean_absolute_difference_as_percent_of_the_mean_size": 10.3, "mean_absolute_difference_in_changes_between_members_as_percent_of_their_mean_size": 12.6}, "CCSD(T) against ωB97M-V": {"on_each_member's_sign": {"agree": 9, "disagree": 0, "too_close_to_tell": 1}, "on_each_pair's_order": {"agree": 42, "disagree": 0, "too_close_to_tell": 3}, "mean_difference": 0.31, "mean_absolute_difference_as_percent_of_the_mean_size": 6.7, "mean_absolute_difference_in_changes_between_members_as_percent_of_their_mean_size": 8.8}}}, {"quantity": "the product's shortest bond from the centre to that ligand, in Å", "methods_and_checks": ["B3LYP-D4 in C-PCM water, with no outer waters. Each species' form was chosen by ωB97M-V, allowing for outer waters, and so needn't be its lowest without them, or in another method."], "members": [{"member": "L-tartrate, as C₄H₆O₆", "note": "In [Sb(C₄H₄O₆)(OH)₄]⁻.", "B3LYP-D4": 2.012}, {"member": "acetate, as C₂H₄O₂", "note": "In [Sb(C₂H₃O₂)(OH)₅]⁻.", "B3LYP-D4": 2.14}, {"member": "catecholate, as C₆H₆O₂", "note": "In [Sb(C₆H₄O₂)(OH)₄]⁻.", "B3LYP-D4": 2.057}, {"member": "citrate, as C₆H₈O₇", "note": "In [Sb(C₆H₅O₇)(OH)₃]⁻.", "B3LYP-D4": 2.0}, {"member": "fluoride, as HF", "note": "In [SbF(OH)₅]⁻.", "B3LYP-D4": 1.995}, {"member": "glycinate, as C₂H₅NO₂", "note": "In [Sb(C₂H₄NO₂)(OH)₅]⁻.", "B3LYP-D4": 2.243}, {"member": "malonate, as C₃H₄O₄", "note": "In [Sb(C₃H₂O₄)(OH)₄]⁻.", "B3LYP-D4": 2.082}, {"member": "oxalate, as C₂H₂O₄", "note": "In [Sb(C₂O₄)(OH)₄]⁻.", "B3LYP-D4": 2.109}, {"member": "peroxide, as H₂O₂", "note": "In [Sb(HO₂)(OH)₅]⁻.", "B3LYP-D4": 2.082}, {"member": "phosphate, as H₃PO₄", "note": "In [Sb(H₂PO₄)(OH)₅]⁻.", "B3LYP-D4": 2.08}, {"member": "silicate, as H₄SiO₄", "note": "In [Sb(H₃SiO₄)(OH)₅]⁻.", "B3LYP-D4": 2.023}]}]}